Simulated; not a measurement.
{"formula": "Tl3LaTb2Te6", "space_group": "C2/m", "property": "band gap", "method": {"name": "HSE06, without phonons or spin–orbit coupling, but for the values that name the coupling", "program": "our DFT code", "known_error": "In our tests on six semiconductors with 4f electrons in the core, HSE06's gap was narrower than the measured one, mostly an edge of absorption, by 0.35 eV on average and by up to 0.6."}, "notes": ["Real 4f levels can lie within the gap, and absorb light below it.", "Coordinates of k are in the reciprocal axes of the conventional cell.", "The remaining notes are on the crystal's structure and ground state.", "Tb is calculated as trivalent, with its 4f electrons held in the core, so their moment and levels are left out. Its PAW file is pslibrary's, regenerated with an added f projector that was set by agreement with VASP.", "The ground state's values with spin–orbit coupling are our DFT code's without it, plus the changes that VASP finds in r²SCAN, since our DFT code can't add it with our PAW files that hold 4f electrons in the core."], "caution": "The crystal's structure or ground state is in some doubt; see the notes after the results.", "structure": {"cell": {"a": 7.778, "b": 13.464, "c": 8.475, "beta": 107.8}, "sites": [["Tl", "2a", 0, 0, 0], ["Tl", "4g", 0, 0.3369, 0], ["La", "2d", 0, 0.5, 0.5], ["Tb", "4h", 0, 0.1672, 0.5], ["Te", "4i", 0.2278, 0, 0.717], ["Te", "8j", 0.2458, 0.3278, 0.7205]], "relaxed_in": "r²SCAN+rVV10", "starting_structure": "a calculated one from the Alexandria database"}, "values": {"band_gap_eV": 1.07, "gap_type": "indirect", "valence_top_at": "zone-boundary point k = (0, 0, 0.5)", "conduction_bottom_at": "zone-boundary point k = (0.5, 0.5, −0.5)", "least_direct_gap_eV": 1.81, "least_direct_gap_at": "zone-boundary point k = (0, 0, 0.5)", "band_gap_with_spin_orbit_eV": 0.97, "least_direct_gap_with_spin_orbit_eV": 1.62}, "ground_state": {"method": "r²SCAN+rVV10", "program": "our DFT code", "energy_above_hull_meV_per_atom": 3, "band_gap_eV": 0.89, "band_gap_with_spin_orbit_eV": 0.79, "magnetic_order_without_4f_moments": "none"}, "notes_on_the_results": {"notes": ["The gap with spin–orbit coupling is HSE06's, less the 0.10 eV that the coupling takes from the gap in VASP's r²SCAN on this structure. That is only an estimate, and may be too wide, since VASP's band edges weren't searched for. The least direct gap with it is estimated in the same way. The coupling can't be added in our DFT code, since our PAW files with 4f electrons in the core are only scalar-relativistic.", "The remaining notes are on the crystal's structure and ground state.", "The ground state's band edges weren't searched for again with spin–orbit coupling, so its gap with that may be too wide."]}, "run_times": {"this_property": ["Our DFT code, HSE06 single point with band energies (12 atoms, 36 k-points, bands at 4 k-points): 2.4 min on 32 vCPUs (Intel Xeon)."]}}